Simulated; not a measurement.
{"formula": "Sc2Mn4Si3C3", "space_group": "C2/c", "property": "Bader charges", "method": {"name": "r²SCAN, with Bader's analysis of the density", "program": "our DFT code", "known_error": "In our tests on over 100 crystals, our DFT code's and VASP's mean charges of an element differed by 0.01 e in the median, and by about 0.3 e at most, in perchlorates, where our DFT code's match a calculation with all the electrons."}, "notes": ["A Bader charge is not an oxidation state: in a salt it's usually smaller, and in an alloy it also counts how the atoms share the space.", "Our own script averages the atoms' charges, and gives any maximum of the density on a bond between two like atoms of a non-metal or metalloid to those atoms.", "Electrons between the atoms, as in an electride, count as an atom's unless the density has a maximum there.", "The remaining notes are on the crystal's structure and ground state.", "r²SCAN can give a metal moments that are too large, or that the real one lacks, and can choose the wrong order."], "structure": {"cell": {"a": 8.829, "b": 5.136, "c": 12.788, "beta": 103.64}, "sites": [["Sc", "8f", 0.0441, 0.0835, 0.8838], ["Mn", "8f", 0.1097, 0.4101, 0.0833], ["Mn", "8f", 0.2259, 0.4177, 0.417], ["Si", "4e", 0, 0.4307, 0.25], ["Si", "8f", 0.2425, 0.1583, 0.25], ["C", "4c", 0.25, 0.25, 0], ["C", "8f", 0.0869, 0.2611, 0.5]], "relaxed_in": "r²SCAN", "starting_structure": "a calculated one from the Open Quantum Materials Database"}, "values": {"mean_charges_e": {"Sc": 1.62, "Mn": 0.79, "Si": -0.63, "C": -1.5}, "mean_basin_volumes_Å3": {"Sc": 9.9, "Mn": 9.6, "Si": 16.9, "C": 10.7}}, "ground_state": {"method": "r²SCAN", "program": "our DFT code", "energy_above_hull_meV_per_atom": 83, "magnetic_order": "ferrimagnetic", "kind_of_order_is_decided_in_this_method": false}, "notes_on_the_results": {"notes": ["The remaining notes are on the crystal's structure and ground state.", "Its opposed Mn moments are equal, as in an antiferromagnet, and it counts as ferrimagnetic only because no symmetry relates their sites."]}, "run_times": {"this_property": ["Our DFT code, r²SCAN single point with Bader charges (24 atoms, 300 k-points, spin-polarised): 62 s on 16 vCPUs (AMD EPYC)."]}}